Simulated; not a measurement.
{"formula": "AgInO2", "space_group": "R-3m", "property": "band gap's change with temperature", "method": {"name": "the non-adiabatic theory of Allen, Heine and Cardona, with r²SCAN's electrons and harmonic phonons from displaced atoms in a supercell, and a learned potential's thermal expansion", "program": "VASP 6.6.1, with our DFT code for the Born charges, the electronic permittivity and the expansion's effect on the gap; UPET 0.3.1 for the learned potentials; phonopy 4.13.0 to test the phonons; and our own scripts for the force constants, the longest polar waves, Fröhlich's estimate and the expansion", "known_error": "In our tests on tetrahedral group IV, III–V and II–VI semiconductors, 12 slopes near 300 K were typically 12% off measurement, mostly too gentle, and 15 zero-point shifts 40% off (most against the values in Miglio et al., arXiv:2011.12765), mostly too large in size, but other crystals may err far more: in LiH the method missed nearly all of the gap's measured fall from 0 to 300 K."}, "notes": ["The phonons were calculated in one supercell, of 108 atoms and with one wave vector for its electrons, and interpolated to a mesh of 24×24×24, with a correction for longer polar waves.", "The thermal expansion is by the quasi-harmonic approximation to first order, in the learned potential PET-OMAD, on a structure that the potential relaxed and DFT didn't. Its strains are put on the cell that is given, and DFT gives their effect on the gap.", "Such potentials' expansions are typically 10 to 20% off measurement, and sometimes far more, and they often err on which axis expands more.", "A broadening of the levels by 20 meV leaves the polar phonons' part of the slope unsure by about 20%, and usually too steep.", "Each shift, and each change of the cell, is from the static crystal, whose atoms are at rest. A band edge's shift is positive upward in energy. The edges' wave vectors are the ground state's, and a real or warm crystal may order its valleys otherwise. Excitons, spin–orbit coupling and the phonons' anharmonicity are left out.", "The real gap of some compounds of Ag widens with warming. If this is such a crystal, even the slope's sign may be wrong. After our tests, and with our DFT code, this method gave PbTe +0.03 meV/K in all and −0.08 at a fixed lattice, against a measured +0.3 to +0.5 (quoted in arXiv:1809.02643).", "Fröhlich's binding, αħω, is what the field of the polar phonons alone would give a carrier at its band edge, and is only for comparison. Its mass is the square of the mean of √m over directions and over the edge's bands, a polar phonon's energy from the edge.", "A band edge's k is in the reciprocal vectors of the cell that is given.", "The remaining notes are on the crystal's structure and ground state.", "r²SCAN puts Cu's and Ag's filled d levels too high, so such a compound's gap is typically 0.8 to 1.5 eV too narrow, and can close."], "caution": "Some of these results are doubtful; see the notes after them.", "structure": {"cell": {"a": 3.284, "c": 18.951}, "sites": [["Ag", "3a", 0, 0, 0], ["In", "3b", 0, 0, 0.5], ["O", "6c", 0, 0, 0.11]], "relaxed_in": "r²SCAN", "starting_structure": "a measured one from the Crystallography Open Database"}, "values": {"slope_at_300_K_meV_per_K": null, "zero_point_shift_meV": null, "shift_at_300_K_meV": null}, "ground_state": {"method": "r²SCAN", "program": "our DFT code", "energy_above_hull_meV_per_atom": 0, "band_gap_eV": 0.73, "magnetic_order": "none"}, "notes_on_the_results": {"notes": ["No value is given.", "In r²SCAN a phonon branch is imaginary or nearly so between the wave vectors that were calculated.", "Either the crystal is close to a distortion or the interpolation fails, and harmonic averages can't be trusted.", "Halving that mesh moves the shifts at 0 and 300 K by 11 and 59 meV, and the slope by 0.16 meV/K, which is too much to trust them.", "The run's numbers follow all the same, and may be far off.", "At a fixed lattice, zero-point motion moves the valence edge (at a point near k = (0.16, 0.42, 1)) by +104 meV and the conduction edge (at Γ) by −69, and so the gap by −173.", "At 300 K these are +104, −128 and −232 meV.", "For comparison, the long-range field of polar phonons alone would bind a hole by 96 meV (α = 1.5, with ⟨√m⟩² = 1.7 electron masses), and an electron by 41 meV (α = 0.65, with ⟨√m⟩² = 0.32 electron masses).", "That is Fröhlich's αħω, with ε∞ = 5.1, ε₀ = 8.4 and a mean polar phonon of 64 meV.", "The phonons' mean energy is 36 meV.", "The atoms' root mean square displacements along one axis at 0 and 300 K are, in pm: O 5.4 and 9.0; Ag 4.6 and 12.4; In 3.4 and 8.3.", "The expansion changes the volume by +0.69% at 0 K and +1.08% at 300 K, by which temperature it has changed a by +0.42% and c by +0.24%.", "That would move the gap by −21 meV at 0 K and −27 meV at 300 K, with a slope of −0.048 meV/K.", "A second learned potential, PET-MAD, gives its own expansion, likewise of a structure that it relaxed, which moves the gap by −19 meV at 0 K and −29 meV at 300 K, with a slope of −0.057 meV/K.", "In all, the gap lies −195 meV from the static crystal's at 0 K, and −260 meV at 300 K.", "Near 300 K it changes by −0.371 meV/K: −0.323 by vibrations and −0.048 by expansion.", "With the static gap of 0.73 eV in r²SCAN, that leaves 0.47 eV at 300 K.", "None of these shifts is settled.", "Some phonons come out imaginary or next to zero from the interpolation, and the imaginary ones are left out.", "In VASP's runs for the vibrations, the gap between the wave vectors of the ground state's edges is 0.71 eV before any shift."]}, "run_times": {"this_property": ["Our DFT code, r²SCAN single point, 8 runs (4 atoms): from 3 s to 7 s (both of those: 722 k-points) on 4 vCPUs, summing to 36 s.", "Our DFT code, r²SCAN DFPT permittivity and Born charges with their ground state (4 atoms, 256 k-points, 256-point k-mesh for the field's response in a reduced basis): 2.1 min on 4 vCPUs (Intel Xeon).", "The learned potential PET-OMAD, relaxation, and quasi-harmonic phonons in supercells (4-atom unit cell): 38 s on 4 vCPUs (Intel Xeon).", "Our DFT code, r²SCAN single point with band energies, 9 runs (4 atoms, 400 k-points): from 2 s to 5 s (both of those: bands at 61 k-points) on 4 vCPUs, summing to 28 s.", "The learned potential PET-MAD, relaxation, and quasi-harmonic phonons in supercells (4-atom unit cell): 35 s on 4 vCPUs (Intel Xeon)."]}}